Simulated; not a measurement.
{"formula": "Sr2ZnSbAs", "space_group": "Cmc2_1", "property": "spin–orbit splittings at the band edges", "method": {"name": "r²SCAN with spin–orbit coupling", "program": "dft", "known_error": "In our tests on 11 semiconductors with no atom heavier than tellurium, r²SCAN's split-off energies were typically 5% under the measured ones (in Carrier and Wei, arXiv:cond-mat/0403409), while its gaps are usually too narrow, and its spin splittings have had only one test against measurement (Sakano et al., arXiv:1205.3005)."}, "notes": ["The bands, and so the gap, were made self-consistent with spin–orbit coupling, with no atom moved.", "Coordinates of k are in the reciprocal axes of the conventional cell."], "caution": "Some of these results are doubtful; see the notes after them.", "values": {"r²SCAN_gap_without_the_coupling_eV": 0.51, "r²SCAN_gap_with_the_coupling_eV": 0.45, "valence_top_at": "near k = (0, 0.04, 0)", "conduction_bottom_at": "near k = (0, 0.01, 0)", "valence_spin_splitting_meV": 11, "valence_spin_splitting_coefficient_α_eV_Å": 0.37, "conduction_spin_splitting_meV": 4, "conduction_spin_splitting_coefficient_α_eV_Å": 0.34}, "structure": {"cell": {"a": 4.46, "b": 16.571, "c": 7.904}, "sites": [["Sr", "4a", 0, 0.0339, 0], ["Sr", "4a", 0, 0.2193, 0.3568], ["Zn", "4a", 0, 0.409, 0.1536], ["Sb", "4a", 0, 0.429, 0.7935], ["As", "4a", 0, 0.1625, 0.728]], "relaxed_in": "r²SCAN+rVV10", "starting_structure": "a calculated one from the Open Quantum Materials Database"}, "ground_state": {"method": "r²SCAN+rVV10", "program": "dft", "energy_above_hull_meV_per_atom": 23, "magnetic_order": "none"}, "notes_on_the_results": {"notes": ["Without the coupling, the valence edge at Γ has three levels within 394 meV. With it, the second pair of levels there lies 261 meV lower than the first, and the third 565 meV lower. The closest fit to one threefold level has a split-off energy of 335 meV. That doesn't count as a value, since levels so far apart may be unrelated, and fit by chance.", "Without the coupling, the conduction edge isn't a threefold level that lies clear of the other bands, so it gets no split-off energy.", "Spins at the valence edge: the band's two branches lie 11 meV apart. The edge lies 0.016 Å⁻¹ from Γ, where time reversal makes them meet, and 2.5 meV higher than the band there. Near Γ they part by 2αk, with a linear coefficient α of 0.37 eV Å along [0 1 0], 0.07 along [1 0 0], and next to nothing at right angles to both. The spins keep mostly to one axis, along [1 0 0]. Their component along it makes up 96% of their squared length, with each direction of k weighted by its splitting squared. Rashba's pattern makes up 31% of the spins' squared length, with the same weights.", "Spins at the conduction edge: the band's two branches lie 4.1 meV apart. The edge lies 0.006 Å⁻¹ from Γ, where time reversal makes them meet, and under 1 meV lower than the band there. Near Γ they part by 2αk, with a linear coefficient α of 0.34 eV Å across [0 0 1] and next to nothing along it. The spins circle round the point at right angles to k, in Rashba's pattern. Their component along any one axis makes up at most 54% of their squared length, with each direction of k weighted by its splitting squared. Rashba's pattern makes up 100% of the spins' squared length, with the same weights.", "The remaining notes are on the crystal's structure and ground state.", "In r²SCAN+rVV10, a gap as narrow as this crystal's is often half the real one, or less."]}, "run_times": {"this_property": ["r²SCAN single point, 2 runs (10 atoms): 12 s (45 k-points) and 32 s (160 k-points) on 4 vCPUs (AMD EPYC).", "r²SCAN single point with band energies (10 atoms, 80 k-points, bands at 83 k-points): 14 s on 16 vCPUs (AMD EPYC).", "r²SCAN single point with band energies (10 atoms, 80 k-points, bands at 4 k-points): 22 s on 4 vCPUs (AMD EPYC).", "r²SCAN+SOC single point with band energies (10 atoms, 48 k-points, with a search for the band edges over many further k-points): 60 s on 16 vCPUs (AMD EPYC).", "Together these used 24 vCPU-minutes."]}}